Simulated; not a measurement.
{"defect": "Hf in place of Al", "place": "0.4 Å into the amorphous Al₂O₃ from interface 1, amorphous HfO₂ under amorphous Al₂O₃", "stack": "amorphous HfO₂ on amorphous Al₂O₃", "series": ["Hf on the Al site of amorphous Al₂O₃ in a stack of amorphous HfO₂ on amorphous Al₂O₃, by its depth at interface 1, amorphous HfO₂ under amorphous Al₂O₃"], "model": "The clean cell has 250 atoms and is 11.0 × 11.0 Å in the plane. It repeats 12 Å of amorphous HfO₂ and 11 Å of amorphous Al₂O₃, with no vacuum. The periodic stack has 12 Å of amorphous HfO₂ and 11 Å of amorphous Al₂O₃, with two abrupt interfaces and no hydrogen. Both glasses were melted and quenched together, with walls to keep their cations from mixing, on the learned potential NEP89, and then annealed on the learned potential PET-MAD, while a restraint kept the layers from polarising along the normal. This one was chosen from 8 that r²SCAN relaxed, by their energies, gaps, built-in fields and odd coordinations. r²SCAN aged it by keeping whichever of 210 local disturbances lowered it, and relaxed its atoms and its period at a fixed area. It is one model of many possible local structures.", "method": "Plane-wave PAW DFT in our DFT code, with waves that fade out about a cutoff of 510 eV and end at 561, the one k-point (¼, ¼, ¼) and 0.01 eV of Gaussian smearing. The meta-GGA r²SCAN and the screened hybrid HSE06 each relaxed all the atoms, at a fixed lattice. The learned potential PET-MAD, which knows no charge, relaxed 42 starts near this site and proposed 11 forms. Rough neutral single points, and then the relaxed states' orbitals, suggested which charges could be stable with the Fermi level between about -0.2 and 5.6 eV on HSE06's scale below. No charge past ±4 was tried, nor past ±2 in a cell that differs from the clean one only by an O atom or an added H. r²SCAN relaxed the likeliest forms, and some that were built by rule, with the charge +1, 0 or −1. In each charge that it held, it also relaxed any new form among the lowest two that another learned potential found from those forms and 32 or more distortions. That search had two rounds, whose starts and forms are counted together, repeats included. The second had more and other distortions, and handed up to twice as many forms to r²SCAN. HSE06 relaxed the lowest of them and further starts, with the charge +1, 0 or −1. Each charge's lowest state was then solved again, in every functional, with a free spin and a search for lower electronic states. A charge counts only if it stays at the defect. Its periodic images are removed by this study's own solution of Komsa and Pasquarello's model, with a Gaussian charge and a fitted dipole between layers of calculated permittivity, lined up at the far atoms. As a check, HSE06 relaxed each state again in a cell of twice the area, without that search. A layer's band edges are calculated apart, in the same functional on a k-mesh, and lined up by the potential at its inner atoms. They are the bulk material's, and lack a thin layer's confinement, though a monolayer's are those of the lone sheet. A crystal's have r²SCAN's shift from spin–orbit coupling, which nothing else has, and a glass's lie in the tails of its bands. No energy has vibrations or temperature.", "known_errors": "Against 10 measured levels of dangling bonds at Si and SiC under SiO₂, HSE06 was 0.58 eV off on average (28% of the gap). That failed our check, as it did no better between like cases than predicting no change. On Si its +1/0 levels were on average 0.31 eV too low (28%), and its 0/−1 levels 0.13 eV too high (12%). On SiC those of a C adatom over a second-layer C, which may not be the measured centre, were 2.01 eV too high (62%). Against 46 measured levels of main-group defects in bulk crystals, placed in the middle of such stacks' channels, HSE06 gave a value for 43, and was 0.13 eV off on average (7% of the gap). That missed our marks, but beat predicting no change between like cases. Against 24 measured levels of transition metals placed likewise, HSE06 was 0.18 eV off on average (13% of the gap). That passed our check. Against 9 measured levels in insulators, which are less surely assigned, HSE06 gave a value for 7, and was 0.54 eV off on average (8% of the insulator's calculated gap), mostly too low. That missed our marks, but beat predicting no change between like cases. Against 36 measured valence offsets at insulators, HSE06 was 0.73 eV off on average (36% of their size), mostly too low. That missed our marks, but beat predicting no change between like cases. HSE06's isotropic hyperfine couplings were a median of 22% from 9 measured ones. That missed our marks, but beat predicting no change between like cases. This stack's HSE06 barrier for electrons from amorphous HfO₂ into amorphous Al₂O₃, as a mean over its interfaces, is 0.35 eV (126%) under the difference of their measured barriers on Si, and has the opposite sign, so which side's band edge is the higher is probably wrong here. A 4×4 k-mesh moved r²SCAN's formation energies of seven defects by up to 0.03 eV (about 1%) in a stack on Si that is 12 Å wide, and a Si vacancy's by 0.18 eV (about 5%) in one of 11 Å. The search for forms had one round unless the method says two, and it can miss a lower one, above all in a glass. After one round, a harder search put some charge over 0.1 eV lower in r²SCAN in 18 of 70 random defects, by 0.55 eV on average (19% of those formation energies) and up to 1.3. After two, a third round did so in 8 of 50 others, by 0.47 eV on average (23% of those formation energies) and up to 1.0. A state with fewer than two unpaired electrons had our DFT code's light search for lower electronic states, and its standard one lowered none of 180 such states. In 139 defects, VASP's r²SCAN levels on the same structures differed by 0.02 eV on average (0.8% of the first layer's HSE06 gap).", "notes": ["In HSE06's charge +1, 0 and −1 the atoms that have moved or rebonded reach nearly or right across the cell, so that form may need its own periodic images. A cell of twice the area gave no check of it.", "A level within about 1 eV of an edge of amorphous Al₂O₃ may be that of a carrier which the glass traps by itself, beside the defect.", "In HSE06 the conduction band of amorphous Al₂O₃ reaches into the gap of amorphous HfO₂, to 5.30 eV, so a level or a Fermi level over that lies in that band."], "conventions": "Edges, levels and orbitals count from each functional's own valence edge of amorphous HfO₂, where that layer comes nearest to the defect. A formation energy has the Fermi level there, and exchanges atoms with hcp Hf and fcc Al. A solid element has its r²SCAN structure, a dense k-mesh, and no spin unless it's Cr, Mn, Fe, Co or Ni. A hybrid's energy for a metal is a doubtful zero, as the program often warned there of an unstable state, and its search lowered Co and Ni by 0.1 to 0.3 eV an atom. Atoms keep their numbers in the clean stack. The near atoms' places count from the defect's centre, with z across the layers. Each is at its periodic image nearest that, so a bond may cross the cell's edge. An IAO charge is an atom's charge in our DFT code's intrinsic atomic orbitals. A distortion includes any shift of whole layers against each other, which so small a cell can exaggerate.", "the_site_in_the_clean_stack_in_HSE06": {"atoms": [{"atom": "Al156", "bonds_angstrom": ["O 1.772", "O 1.778", "O 1.794", "O 1.835", "O 1.889"], "iao_charge": 1.19}]}, "band_edges_eV": {"HSE06": {"amorphous HfO₂": {"valence": 0.0, "conduction": 5.55}, "amorphous Al₂O₃": {"valence": -0.14, "conduction": 5.3}}, "HISS": {"amorphous HfO₂": {"valence": 0.0, "conduction": 6.36}, "amorphous Al₂O₃": {"valence": -0.21, "conduction": 6.29}}, "TASK": {"amorphous HfO₂": {"valence": 0.0, "conduction": 5.32}, "amorphous Al₂O₃": {"valence": -0.08, "conduction": 6.04}}, "r²SCAN": {"amorphous HfO₂": {"valence": 0.0, "conduction": 4.44}, "amorphous Al₂O₃": {"valence": -0.08, "conduction": 4.29}}}, "lowest held charges as the Fermi level rises through the gap of amorphous HfO₂": {"HSE06": ["+1", "0", "−1"], "HISS": ["+1", "0", "−1"], "TASK": ["+1", "0", "−1"], "r²SCAN": ["+1", "0", "−1"]}, "charge_transition_levels": [{"charges": "+1/0", "eV": {"HSE06": 4.45, "HISS": 5.04, "TASK": 4.04, "r²SCAN": 3.64}, "against amorphous HfO₂": {"in the gap": ["HSE06", "HISS", "TASK", "r²SCAN"]}, "in_HSE06": {"both_charges_can_be_the_lowest": true, "mass_weighted_distortion_angstrom_root_u": 8.2, "note": "The two charges differ in their bonds, so the distortion and any relaxation energy include that rebonding, which may have a barrier.", "from the edges of amorphous HfO₂, eV": {"over_valence": 4.45, "under_conduction": 1.1}, "from the edges of amorphous Al₂O₃, eV": {"over_valence": 4.59, "under_conduction": 0.85}, "at the fixed atoms of charge 0": {"vertical_level_eV": 2.54, "relaxation_energy_eV": 1.91}}}, {"charges": "0/−1", "eV": {"HSE06": 4.51, "HISS": 5.15, "TASK": 4.26, "r²SCAN": 3.75}, "against amorphous HfO₂": {"in the gap": ["HSE06", "HISS", "TASK", "r²SCAN"]}, "in_HSE06": {"both_charges_can_be_the_lowest": true, "mass_weighted_distortion_angstrom_root_u": 3.4, "from the edges of amorphous HfO₂, eV": {"over_valence": 4.51, "under_conduction": 1.05}, "from the edges of amorphous Al₂O₃, eV": {"over_valence": 4.64, "under_conduction": 0.8}, "at the fixed atoms of charge 0": {"vertical_level_eV": 5.45, "relaxation_energy_eV": 0.95}, "at the fixed atoms of charge −1": {"vertical_level_eV": 3.55, "relaxation_energy_eV": 0.96}}}], "U = E(q+1) + E(q−1) − 2E(q), in eV, by q": {"0": {"HSE06": 0.05, "HISS": 0.12, "TASK": 0.23, "r²SCAN": 0.11}}, "charge_states": [{"charge": "+1", "formation_energy_eV": {"HSE06": -3.26, "HISS": -3.82, "r²SCAN": -2.56}, "in_HSE06": {"net_spin_moment_mu_B": 0, "atoms": [{"atom": "Hf251", "bonds_angstrom": {"O44": 2.004, "O74": 2.025, "O245": 2.076, "O208": 2.082, "O110": 2.235, "O220": 2.437, "O178": 2.466}, "iao_charge": 1.55}, {"atom": "Hf2", "bonds_angstrom": {"O48": 2.001, "O226": 2.014, "O247": 2.028, "O210": 2.067, "O221": 2.118}, "iao_charge": 1.62, "iao_charge_in_the_clean_stack": 1.58}, {"atom": "O50", "bonds_angstrom": {"Hf17": 2.081, "Hf15": 2.09, "Hf40": 2.134}, "bond_angles_degrees": [97.5, 111.0, 149.3], "iao_charge": -0.78, "iao_charge_in_the_clean_stack": -0.83}, {"atom": "Hf8", "bonds_angstrom": {"O213": 2.029, "O41": 2.057, "O77": 2.058, "O226": 2.158, "O103": 2.16, "O90": 2.219}, "iao_charge": 1.6, "iao_charge_in_the_clean_stack": 1.58}, {"atom": "O82", "bonds_angstrom": {"Al131": 1.711, "Hf22": 2.013}, "bond_angles_degrees": [119.0], "iao_charge": -0.87, "iao_charge_in_the_clean_stack": -0.86}, {"atom": "Hf13", "bonds_angstrom": {"O83": 1.972, "O118": 2.041, "O88": 2.043, "O216": 2.075, "O74": 2.119, "O44": 2.253}, "iao_charge": 1.52, "iao_charge_in_the_clean_stack": 1.6}, {"atom": "O66", "bonds_angstrom": {"Al158": 1.773, "Hf29": 2.028, "Hf17": 2.227}, "bond_angles_degrees": [97.0, 107.5, 133.3], "iao_charge": -0.83, "iao_charge_in_the_clean_stack": -0.84}, {"atom": "Hf17", "bonds_angstrom": {"O197": 2.057, "O50": 2.081, "O210": 2.108, "O201": 2.145, "O85": 2.187, "O66": 2.227, "O93": 2.63}, "iao_charge": 1.63, "iao_charge_in_the_clean_stack": 1.66}], "new_bonds_angstrom": {"Hf8–O90": 2.22, "Hf17–O66": 2.23, "Hf22–O83": 2.49, "Hf39–O85": 2.42, "O44–Hf251": 2.0, "O74–Al132": 1.97, "O74–Hf251": 2.03, "O110–Hf251": 2.23, "Al124–O245": 1.96, "Al133–O232": 2.03, "O178–Hf251": 2.47, "O208–Hf251": 2.08, "O220–Hf251": 2.44, "O245–Hf251": 2.08}, "broken_bonds_angstrom": {"Hf2–O50": 3.17, "Hf8–O82": 3.12, "Hf13–O66": 3.49, "Hf17–O81": 3.35, "Hf27–O44": 3.48, "Hf39–O83": 3.67, "Al159–O245": 2.91}, "largest_move_of_a_host_atom_angstrom": {"within 5 Å": 1.15, "beyond": 0.74}, "included_correction_for_periodic_images_eV": 0.05, "near_atoms_angstrom": {"Hf251": [-0.34, -0.24, 0.28], "O44": [-0.18, 0.8, -1.43], "O208": [1.57, -0.33, 1.1], "O245": [-0.91, 1.59, 1.08], "O110": [0.75, -1.84, -0.83], "O74": [-1.86, -1.11, -0.75], "O178": [-1.1, -2.42, 1.14], "O220": [-2.32, -0.48, 1.69], "Al159": [1.33, 0.61, 2.64], "Al148": [2.38, -1.98, 0.34], "Hf13": [-2.35, 0.53, -1.99], "Hf15": [1.47, 1.83, -2.07], "O95": [-0.34, 0.31, 3.19], "Al155": [-1.04, -1.32, 2.79], "O88": [-3.13, 1.32, -0.28], "Al124": [-2.78, 1.29, 1.58], "Hf39": [-1.01, -3.1, -1.11], "Al158": [-0.93, 3.3, 0.68], "O103": [2.51, 0.21, -2.65], "O221": [2.51, 2.67, -0.41], "O66": [-0.84, 3.54, -1.08], "O201": [0.69, 4.04, 0.82], "O216": [-1.53, 0.32, -3.89], "O83": [-3.5, -0.92, -2.68], "O197": [-0.21, -4.54, 0.04], "O118": [-3.18, 2.2, -2.8], "O50": [1.17, 3.81, -2.69], "O93": [1.51, -3.97, -2.65], "Al131": [-4.9, 1.44, -0.14], "Hf17": [0.79, 5.05, -1.07], "O226": [3.4, 2.61, -3.07], "Hf29": [-2.2, 4.11, -2.47], "O82": [5.08, 0.74, -1.31], "Hf22": [5.24, -1.23, -1.69], "Hf2": [4.08, 3.62, -1.46], "O85": [-0.83, -5.19, -2.33], "Hf8": [3.89, 0.84, -4.19], "O210": [2.87, 5.28, -1.32], "Hf40": [1.84, 3.57, -4.7], "O247": [-5.4, 3.15, -0.19], "O41": [5.07, -0.75, -3.63], "O77": [3.56, -0.64, -5.59], "O90": [3.22, 2.25, -5.76], "O213": [-5.38, 1.61, -4.91], "O48": [5.15, 5.1, -2.28]}}, "higher_forms_without_the_electronic_search": {"r²SCAN": [{"eV_higher": 0.2, "net_spin_moment_mu_B": 0, "new_bonds_angstrom": {"Hf8–O90": 2.23, "Hf17–O66": 2.34, "Hf22–O83": 2.42, "Hf39–O85": 2.38, "O44–Hf251": 2.0, "O74–Al132": 1.93, "O74–Hf251": 2.05, "O110–Hf251": 2.12, "O178–Hf251": 2.47, "O208–Hf251": 2.09, "O220–Hf251": 2.53, "O245–Hf251": 2.04}, "broken_bonds_angstrom": {"Hf2–O50": 3.17, "Hf8–O82": 3.01, "Hf13–O66": 3.43, "Hf17–O81": 3.3, "Hf27–O44": 3.37, "Hf39–O83": 3.65}}, {"eV_higher": 0.4, "net_spin_moment_mu_B": 0, "new_bonds_angstrom": {"Hf8–O90": 2.23, "Hf9–O249": 2.43, "Hf19–O94": 2.1, "Hf21–O250": 2.67, "Hf22–O103": 2.49, "Hf24–O74": 2.1, "O44–Hf251": 2.05, "O74–Al132": 1.74, "O83–Hf251": 2.05, "O110–Hf251": 2.16, "Al124–O245": 1.94, "Al133–O232": 2.03, "O178–Hf251": 2.15, "O208–Hf251": 2.08, "O220–Hf251": 2.58, "O245–Hf251": 2.08}, "broken_bonds_angstrom": {"Hf2–O50": 3.06, "Hf8–O82": 3.01, "Hf13–O74": 4.75, "Hf17–O81": 2.94, "Hf19–O83": 3.28, "Hf27–O44": 3.37, "O94–Al132": 3.7, "Al124–O232": 2.41, "Al132–O178": 2.63, "Al159–O245": 3.06}}]}}, {"charge": "0", "formation_energy_eV": {"HSE06": 1.2, "HISS": 1.22, "r²SCAN": 1.08}, "in_HSE06": {"net_spin_moment_mu_B": 1, "atoms": [{"atom": "Hf251", "bonds_angstrom": {"O44": 2.015, "O245": 2.069, "O208": 2.072, "O74": 2.101, "O110": 2.149, "Al155": 3.168}, "iao_charge": 1.33}, {"atom": "Hf15", "bonds_angstrom": {"O103": 2.024, "O44": 2.069, "O179": 2.08, "O50": 2.1, "O221": 2.167, "O226": 2.327}, "iao_charge": 1.42, "iao_charge_in_the_clean_stack": 1.58}, {"atom": "Hf2", "bonds_angstrom": {"O48": 2.004, "O226": 2.011, "O247": 2.032, "O210": 2.072, "O221": 2.079}, "iao_charge": 1.61, "iao_charge_in_the_clean_stack": 1.58}, {"atom": "O50", "bonds_angstrom": {"Hf17": 2.084, "Hf15": 2.1, "Hf40": 2.123}, "bond_angles_degrees": [97.9, 111.3, 148.5], "iao_charge": -0.78, "iao_charge_in_the_clean_stack": -0.83}, {"atom": "Hf8", "bonds_angstrom": {"O213": 2.036, "O41": 2.058, "O77": 2.071, "O103": 2.13, "O226": 2.152, "O90": 2.216}, "iao_charge": 1.59, "iao_charge_in_the_clean_stack": 1.58}, {"atom": "O82", "bonds_angstrom": {"Al131": 1.709, "Hf22": 2.013}, "bond_angles_degrees": [119.6], "iao_charge": -0.88, "iao_charge_in_the_clean_stack": -0.86}, {"atom": "Hf13", "bonds_angstrom": {"O83": 2.001, "O88": 2.04, "O118": 2.049, "O44": 2.092, "O74": 2.114, "O216": 2.14}, "iao_charge": 1.51, "iao_charge_in_the_clean_stack": 1.6}, {"atom": "O66", "bonds_angstrom": {"Al158": 1.764, "Hf29": 2.022, "Hf17": 2.196}, "bond_angles_degrees": [98.5, 107.6, 135.2], "iao_charge": -0.82, "iao_charge_in_the_clean_stack": -0.84}], "new_bonds_angstrom": {"Hf8–O90": 2.22, "Hf17–O66": 2.2, "Hf22–O83": 2.37, "Hf39–O85": 2.63, "O44–Hf251": 2.01, "O74–Al132": 2.08, "O74–Hf251": 2.1, "O110–Hf251": 2.15, "Al124–O245": 2.01, "Al133–O232": 1.98, "Al155–Hf251": 3.17, "O208–Hf251": 2.07, "O245–Hf251": 2.07}, "broken_bonds_angstrom": {"Hf2–O50": 3.16, "Hf8–O82": 3.13, "Hf13–O66": 3.51, "Hf17–O81": 3.37, "Hf27–O44": 3.61, "Hf27–O192": 2.86, "Hf39–O83": 3.56, "Al124–O232": 2.44, "Al159–O245": 2.93}, "largest_move_of_a_host_atom_angstrom": {"within 5 Å": 1.14, "beyond": 0.73}, "hirshfeld_spins": {"Hf251": 0.41, "Hf15": 0.29, "O44": 0.06}, "hyperfine_couplings_MHz": [{"atom": "Hf251", "isotope": "Hf-177", "isotropic": 313.9, "principal_values": [297.7, 308.6, 335.3]}, {"atom": "Hf15", "isotope": "Hf-177", "isotropic": 81.3, "principal_values": [64.3, 72.0, 107.7]}, {"atom": "O44", "isotope": "O-17", "isotropic": -15.7, "principal_values": [-34.1, -7.1, -5.8]}, {"atom": "Hf13", "isotope": "Hf-177", "isotropic": 19.8, "principal_values": [18.5, 20.2, 20.6]}], "localised_orbitals": [{"eV": 3.05, "spin": "up", "filling": 1.0, "share_on_the_near_atoms": 0.84, "largest_shares": {"Hf251": 0.34, "Hf15": 0.23, "O44": 0.11, "O208": 0.05}}, {"eV": 5.16, "spin": "down", "filling": 0.0, "share_on_the_near_atoms": 0.79, "largest_shares": {"Hf251": 0.29, "Hf15": 0.19, "O44": 0.09, "Hf13": 0.05}}, {"eV": 5.62, "spin": "up", "filling": 0.0, "share_on_the_near_atoms": 0.57, "largest_shares": {"Hf251": 0.23, "Hf15": 0.12, "O44": 0.05, "O245": 0.05}}], "included_correction_for_periodic_images_eV": 0.0, "near_atoms_angstrom": {"Hf251": [0.0, 0.0, 0.0], "O44": [-0.35, 0.92, -1.76], "O245": [-0.92, 1.54, 1.02], "O208": [1.7, -0.33, 1.14], "O74": [-1.74, -0.99, -0.64], "O110": [0.82, -1.8, -0.85], "Al159": [1.32, 0.6, 2.65], "O178": [-1.23, -2.53, 1.2], "Hf15": [1.5, 1.8, -2.05], "Hf13": [-2.39, 0.53, -1.95], "Al155": [-1.06, -1.3, 2.69], "Al148": [2.45, -1.99, 0.36], "O220": [-2.52, -0.55, 1.86], "O95": [-0.36, 0.33, 3.18], "Hf39": [-1.02, -3.0, -1.05], "Al124": [-2.81, 1.18, 1.59], "O88": [-3.18, 1.34, -0.25], "Al158": [-0.94, 3.28, 0.7], "O103": [2.56, 0.19, -2.68], "O221": [2.55, 2.73, -0.39], "O66": [-0.87, 3.56, -1.04], "O216": [-1.64, 0.31, -3.94], "O83": [-3.51, -0.99, -2.62], "O179": [1.03, 1.73, -4.07], "O50": [1.17, 3.77, -2.68], "O118": [-3.2, 2.2, -2.81], "Al131": [-4.94, 1.46, -0.1], "Hf17": [0.77, 5.03, -1.07], "Hf29": [-2.2, 4.1, -2.47], "O226": [3.43, 2.62, -3.07], "O82": [5.1, 0.73, -1.31], "Hf2": [4.08, 3.64, -1.46], "Hf22": [5.32, -1.24, -1.7], "Hf8": [3.91, 0.85, -4.2], "Hf40": [1.84, 3.56, -4.68], "O210": [2.86, 5.3, -1.35], "O247": [-5.42, 3.17, -0.17], "O41": [5.09, -0.74, -3.64], "O77": [3.57, -0.65, -5.59], "O90": [3.24, 2.25, -5.78], "O213": [-5.36, 1.63, -4.92], "O48": [5.17, 5.11, -2.27]}}, "higher_forms_without_the_electronic_search": {"HSE06": [{"eV_higher": 0.12, "net_spin_moment_mu_B": 1, "new_bonds_angstrom": {"Hf8–O90": 2.21, "Hf17–O66": 2.21, "Hf22–O83": 2.32, "Hf39–O85": 2.57, "O44–Hf251": 2.03, "O74–Al132": 2.06, "O74–Hf251": 2.11, "O110–Hf251": 2.09, "Al155–Hf251": 3.26, "O208–Hf251": 2.06, "O245–Hf251": 2.01}, "broken_bonds_angstrom": {"Hf2–O50": 3.18, "Hf8–O82": 3.05, "Hf13–O66": 3.52, "Hf17–O81": 3.36, "Hf27–O44": 3.69, "Hf27–O192": 2.93, "Hf39–O83": 3.54}}], "r²SCAN": [{"eV_higher": 0.13, "net_spin_moment_mu_B": 1, "new_bonds_angstrom": {"Hf8–O90": 2.22, "Hf17–O66": 2.22, "Hf22–O83": 2.33, "Hf39–O85": 2.55, "O44–Hf251": 2.03, "O74–Al132": 2.05, "O74–Hf251": 2.12, "O110–Hf251": 2.1, "Al133–O232": 2.29, "Al155–Hf251": 3.25, "O208–Hf251": 2.07, "O245–Hf251": 2.01}, "broken_bonds_angstrom": {"Hf2–O50": 3.18, "Hf8–O82": 3.04, "Hf13–O66": 3.52, "Hf17–O81": 3.33, "Hf27–O44": 3.68, "Hf27–O192": 2.85, "Hf39–O83": 3.54}}, {"eV_higher": 0.34, "net_spin_moment_mu_B": 1, "new_bonds_angstrom": {"Hf8–O90": 2.23, "Hf17–O66": 2.25, "Hf22–O83": 2.4, "Hf39–O85": 2.78, "O44–Hf251": 2.08, "O74–Al132": 2.02, "O74–Hf251": 2.19, "O95–Hf251": 2.68, "O110–Hf251": 2.28, "O115–Al126": 2.05, "O116–Al159": 1.72, "Al124–O245": 1.91, "Al128–O195": 2.21, "Al133–O232": 1.92, "O208–Hf251": 2.08, "O245–Hf251": 2.06}, "broken_bonds_angstrom": {"Hf2–O50": 3.12, "Hf8–O82": 3.08, "Hf13–O66": 3.46, "Hf17–O81": 3.31, "Hf27–O44": 3.49, "Hf39–O83": 3.45, "O95–Al159": 2.75, "O116–Al123": 2.91, "O116–Al152": 3.23, "Al124–O232": 2.63, "Al159–O245": 3.75}}, {"eV_higher": 0.64, "net_spin_moment_mu_B": 1, "new_bonds_angstrom": {"Hf8–O90": 2.22, "Hf22–O83": 2.26, "Hf39–O85": 2.44, "O44–Hf251": 2.01, "O74–Al132": 1.93, "O74–Hf251": 2.05, "O110–Hf251": 2.13, "O115–Al126": 2.21, "O178–Hf251": 2.46, "O208–Hf251": 2.16, "O220–Hf251": 2.7, "O245–Hf251": 2.06}, "broken_bonds_angstrom": {"Hf2–O50": 3.15, "Hf8–O82": 2.98, "Hf17–O81": 3.06, "Hf27–O192": 2.83, "Hf39–O83": 3.67}}]}}, {"charge": "−1", "formation_energy_eV": {"HSE06": 5.7, "HISS": 6.37, "r²SCAN": 4.83}, "in_HSE06": {"net_spin_moment_mu_B": 0, "atoms": [{"atom": "Hf251", "bonds_angstrom": {"O208": 2.054, "O44": 2.095, "O245": 2.107, "O110": 2.145, "O74": 2.215, "Al155": 3.194}, "iao_charge": 1.08}, {"atom": "Hf2", "bonds_angstrom": {"O226": 2.005, "O48": 2.012, "O247": 2.04, "O221": 2.046, "O210": 2.081}, "iao_charge": 1.59, "iao_charge_in_the_clean_stack": 1.58}, {"atom": "O50", "bonds_angstrom": {"Hf17": 2.073, "Hf40": 2.104, "Hf15": 2.137}, "bond_angles_degrees": [98.1, 111.5, 148.2], "iao_charge": -0.79, "iao_charge_in_the_clean_stack": -0.83}, {"atom": "Hf8", "bonds_angstrom": {"O213": 2.046, "O41": 2.059, "O77": 2.088, "O103": 2.098, "O226": 2.142, "O90": 2.203}, "iao_charge": 1.58, "iao_charge_in_the_clean_stack": 1.58}, {"atom": "O82", "bonds_angstrom": {"Al131": 1.71, "Hf22": 2.014}, "bond_angles_degrees": [119.7], "iao_charge": -0.88, "iao_charge_in_the_clean_stack": -0.86}, {"atom": "Hf13", "bonds_angstrom": {"O44": 2.008, "O88": 2.039, "O83": 2.045, "O118": 2.076, "O74": 2.085, "O216": 2.179}, "iao_charge": 1.49, "iao_charge_in_the_clean_stack": 1.6}, {"atom": "O66", "bonds_angstrom": {"Al158": 1.758, "Hf29": 2.016, "Hf17": 2.182}, "bond_angles_degrees": [99.3, 108.0, 136.5], "iao_charge": -0.81, "iao_charge_in_the_clean_stack": -0.84}, {"atom": "Hf17", "bonds_angstrom": {"O197": 2.064, "O50": 2.073, "O210": 2.139, "O85": 2.148, "O201": 2.155, "O66": 2.182, "O93": 2.751}, "iao_charge": 1.64, "iao_charge_in_the_clean_stack": 1.66}], "new_bonds_angstrom": {"Hf8–O90": 2.2, "Hf17–O66": 2.18, "Hf22–O83": 2.33, "Hf39–O85": 2.74, "O44–Hf251": 2.1, "O74–Al132": 2.08, "O74–Hf251": 2.21, "O110–Hf251": 2.15, "Al124–O245": 1.99, "Al133–O232": 1.95, "Al155–Hf251": 3.19, "O208–Hf251": 2.05, "O245–Hf251": 2.11}, "broken_bonds_angstrom": {"Hf2–O50": 3.15, "Hf8–O82": 3.12, "Hf13–O66": 3.51, "Hf17–O81": 3.38, "Hf27–O44": 3.67, "Hf27–O192": 2.91, "Hf39–O83": 3.52, "Al124–O232": 2.5, "Al159–O245": 2.93}, "largest_move_of_a_host_atom_angstrom": {"within 5 Å": 1.15, "beyond": 0.71}, "localised_orbitals": [{"eV": 3.92, "spin": "both", "filling": 1.0, "share_on_the_near_atoms": 0.85, "largest_shares": {"Hf251": 0.37, "Hf15": 0.23, "O44": 0.08}}], "included_correction_for_periodic_images_eV": 0.07, "near_atoms_angstrom": {"Hf251": [0.12, 0.06, -0.02], "O245": [-0.93, 1.54, 1.05], "O74": [-1.73, -0.99, -0.61], "O44": [-0.41, 0.97, -1.83], "O208": [1.75, -0.34, 1.17], "O110": [0.83, -1.79, -0.84], "Al159": [1.32, 0.6, 2.66], "Hf15": [1.5, 1.75, -2.01], "Hf13": [-2.37, 0.52, -1.9], "Al155": [-1.05, -1.29, 2.63], "O178": [-1.3, -2.6, 1.24], "Al148": [2.46, -1.99, 0.37], "O220": [-2.56, -0.57, 1.89], "O95": [-0.36, 0.33, 3.21], "Hf39": [-1.03, -2.94, -1.02], "Al124": [-2.8, 1.15, 1.59], "O88": [-3.19, 1.35, -0.23], "Al158": [-0.94, 3.27, 0.71], "O103": [2.59, 0.18, -2.71], "O221": [2.58, 2.77, -0.38], "O66": [-0.88, 3.57, -1.02], "O201": [0.67, 4.04, 0.85], "O216": [-1.67, 0.29, -3.96], "O197": [-0.19, -4.47, -0.03], "O83": [-3.51, -1.02, -2.61], "O50": [1.16, 3.75, -2.66], "O118": [-3.2, 2.19, -2.81], "O93": [1.52, -3.92, -2.71], "Al131": [-4.94, 1.46, -0.09], "Hf17": [0.76, 5.02, -1.07], "Hf29": [-2.19, 4.07, -2.47], "O226": [3.45, 2.62, -3.09], "O82": [5.11, 0.72, -1.31], "Hf2": [4.08, 3.63, -1.47], "Hf22": [5.36, -1.24, -1.7], "Hf8": [3.92, 0.85, -4.19], "O85": [-0.79, -5.31, -2.4], "Hf40": [1.84, 3.54, -4.65], "O210": [2.86, 5.31, -1.37], "O247": [-5.42, 3.17, -0.17], "O41": [5.11, -0.75, -3.65], "O77": [3.58, -0.66, -5.6], "O90": [3.25, 2.22, -5.77], "O213": [-5.33, 1.64, -4.91], "O48": [5.17, 5.12, -2.27]}}, "higher_forms_without_the_electronic_search": {"HSE06": [{"eV_higher": 0.05, "net_spin_moment_mu_B": 0, "new_bonds_angstrom": {"Hf8–O90": 2.18, "Hf17–O66": 2.15, "Hf22–O83": 2.32, "Hf39–O85": 2.52, "O44–Hf251": 2.09, "O74–Al132": 2.11, "O74–Hf251": 2.13, "O110–Hf251": 2.08, "O115–Al126": 2.2, "Al155–Hf251": 3.31, "O208–Hf251": 2.07, "O245–Hf251": 2.06}, "broken_bonds_angstrom": {"Hf2–O50": 3.18, "Hf8–O82": 3.09, "Hf13–O66": 3.56, "Hf17–O81": 3.36, "Hf27–O44": 3.84, "Hf27–O192": 2.92, "Hf39–O83": 3.55}}], "r²SCAN": [{"eV_higher": 0.06, "net_spin_moment_mu_B": 0, "new_bonds_angstrom": {"Hf8–O90": 2.19, "Hf17–O66": 2.16, "Hf22–O83": 2.33, "Hf39–O85": 2.5, "O44–Hf251": 2.1, "O74–Al132": 2.09, "O74–Hf251": 2.14, "O110–Hf251": 2.08, "O115–Al126": 2.2, "Al133–O232": 2.29, "Al155–Hf251": 3.29, "O208–Hf251": 2.07, "O245–Hf251": 2.06}, "broken_bonds_angstrom": {"Hf2–O50": 3.19, "Hf8–O82": 3.08, "Hf13–O66": 3.56, "Hf17–O81": 3.33, "Hf27–O44": 3.84, "Hf27–O192": 2.85, "Hf39–O83": 3.54}}]}}], "to_add_to_HSE06's_formation_energies_eV": {"with Hf from amorphous HfO₂ that is in equilibrium with the element O": 10.39, "with Al from amorphous Al₂O₃ that is in equilibrium with the element O": -7.49}, "agreement_of_the_functionals": {"formation_energies_of_one_sign": "3 of 3"}, "run_times": ["r²SCAN relaxation in our DFT code, 13 runs (250 atoms): 68 to 1,380 s each on 16 vCPUs (AMD EPYC, Intel Xeon).", "search of the defect's forms with the learned potential PET-MAD, 2 runs (250 atoms): 264 to 269 s each on 16 vCPUs (Intel Xeon).", "r²SCAN single point with a search for lower states in our DFT code (250 atoms): 233 s on 16 vCPUs (AMD EPYC).", "r²SCAN rough single points on the proposed forms in our DFT code, 4 runs (250 atoms): 49 to 475 s each on 16 vCPUs (AMD EPYC, AMD EPYC 9755, Intel Xeon, Intel Xeon Platinum 8124M).", "relaxations with a learned potential, and not DFT, 6 runs (250 atoms): 4 to 20 s each on one shared H100.", "r²SCAN single point with a search for lower states in our DFT code, 3 runs (250 atoms): 17 to 23 s each on one H100.", "r²SCAN relaxation in our DFT code, 3 runs (250 atoms): 13 to 19 s each on one H100.", "HSE06 relaxation in our DFT code (250 atoms): 497 s on 16 vCPUs (AMD EPYC).", "HSE06 single point with a search for lower states in our DFT code (250 atoms): 50 s on one H200.", "HSE06 relaxation in our DFT code, 8 runs (250 to 500 atoms): 19 to 125 s each on one H100.", "HSE06 single point with a search for lower states in our DFT code, 6 runs (250 atoms): 47 to 146 s each on one H100.", "HISS single point with a search for lower states in our DFT code, 3 runs (250 atoms): 62 to 83 s each on one H100.", "HISS single point with a search for lower states in our DFT code (250 atoms): 88 s on one H200.", "TASK single point with a search for lower states in our DFT code, 3 runs (250 atoms): 15 to 32 s each on one H100.", "TASK single point with a search for lower states in our DFT code (250 atoms): 205 s on 16 vCPUs (AMD EPYC).", "HSE06 relaxation in our DFT code (500 atoms): 27 s on one H200."]}